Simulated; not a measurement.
{"formula": "EuAg2Si2", "space_group": "I4/mmm", "property": "Bader charges", "method": {"name": "r²SCAN, with Bader's analysis of the density", "program": "our DFT code", "known_error": "In our tests on over 100 crystals, our DFT code's and VASP's mean charges of an element differed by 0.01 e in the median, and by about 0.3 e at most, in perchlorates, where our DFT code's match a calculation with all the electrons."}, "notes": ["A Bader charge is not an oxidation state: in a salt it's usually smaller, and in an alloy it also counts how the atoms share the space.", "Our own script averages the atoms' charges, and gives any maximum of the density on a bond between two like atoms of a non-metal or metalloid to those atoms.", "Electrons between the atoms, as in an electride, count as an atom's unless the density has a maximum there.", "The remaining notes are on the crystal's structure and ground state.", "r²SCAN puts Eu's filled 4f levels too high, which narrows the gap of a compound of divalent Eu or closes it, and its volume can be 5% too small.", "r²SCAN can choose the wrong magnetic order in a metal."], "values": {"mean_charges_e": {"Eu": 1.39, "Ag": -0.33, "Si": -0.36}, "mean_basin_volumes_Å3": {"Eu": 19.3, "Ag": 19.6, "Si": 19.2}}, "structure": {"cell": {"a": 4.279, "c": 10.599}, "sites": [["Eu", "2a", 0, 0, 0], ["Ag", "4d", 0, 0.5, 0.25], ["Si", "4e", 0, 0, 0.3913]], "relaxed_in": "r²SCAN", "starting_structure": "a measured one from the Crystallography Open Database"}, "ground_state": {"method": "r²SCAN", "program": "our DFT code", "energy_above_hull_meV_per_atom": 0, "magnetic_order": "antiferromagnetic"}, "run_times": {"this_property": ["Our DFT code, r²SCAN single point with Bader charges (10 atoms, 512 k-points, spin-polarised): 33 s on 16 vCPUs (AMD EPYC)."]}}